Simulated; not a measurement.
{"material": "amorphous Al₀.₉Mg₀.₁O₀.₈₈N₀.₃₈ on GaN", "family": "amorphous insulators on GaN and silicon carbide", "design": {"channel": "GaN", "host": "Al", "guest": "Mg", "share": 0.1, "nitrogen": 0.3}, "what": "one periodic stack of amorphous Al₀.₉Mg₀.₁O₀.₈₈N₀.₃₈ and GaN(0001), with two interfaces", "formula": "Al55Ga120Mg6H18N145O60", "method": "Quenched from the melt with the learned potential PET-MAD, and partly relaxed in r²SCAN with the channel's inner planes held. The barriers use this stack's line-up, HSE06 edges for the channel, and dielectric-dependent PBE0 edges for the vibrating glass. The channel is two mirrored halves, whose backs are capped with hydrogen and face each other across a gap.", "check_against_measurements": {"summary": "Barriers for holes were compared with 18 photoemission values from three groups, mostly of simple oxides on GaN. A change of insulator within one group's values was 0.63 eV off, against 1.03 eV for predicting no change, but among the metal oxides alone it was hardly better than predicting no change. Barriers for electrons failed the same check (1.6 eV off, no better than no change), and oxynitrides, the interface's own dipole and the other properties are unchecked.", "properties": {"barrier for holes": {"bar": "missed, with an error in a change of 0.63 eV, where 0.5 was allowed and predicting no change gives 1.03", "least_change_taken_as_resolved": "0.65 eV"}}, "failed": {"barrier for electrons": "an error in a change of 1.63 eV, against a bar of 0.50 and 1.60 for predicting no change"}}, "known_limit": "Against 12 measured cases on GaN and SiC, ten of this method's conduction edges were within about 0.8 eV, as often high as low. MgO's was about 3 eV too low, and that of an oxide of Al and Ti 1.5 eV too high. So a change in the barrier for electrons between insulators was no better than predicting none.", "caveats": ["By our own rule, a cell is partly crystallised if its cations' strongest Bragg peak is over half a perfect crystal's. Glassy ones have 0.15 to 0.4 of it, and some lie between.", "The hybrid's gaps of these glasses can miss those of real films by about 2 eV either way. Silica's is 9.9 eV against a measured 8.9 (Afanas'ev and Stesmans, 2000), and MgO's barriers on GaN are 2.3 eV for holes and 0.1 for electrons, against a measured 1.2 and 2.8 (Supardan and colleagues, 2019)."], "against_photoemission": "This very pair wasn't compared. In the check's Al₂O₃ on GaN, the insulator's conduction edge over the channel's valence edge is 0.13 eV above the median of 3 series of measurements (whose values span 0.8 eV), and the barrier for holes is within 0.1 eV of the median of 2 series of measurements (whose values span 0.8 eV). Nitrogen moves the valence edge, and this design may miss by another amount.", "quench_ps": 13.8, "partly_crystallised": false, "strongest_bragg_peak_of_the_cations": 0.193, "barriers_ev": {"electrons": 2.092, "holes": 0.258}, "r2scan_gap_at_one_k_point_ev": 0.859, "largest_force_left_ev_angstrom": 0.026, "structure_from_learned_potential": {"lattice_angstrom": [[9.567, 5.524, 0.0], [-9.567, 5.524, 0.0], [0.0, 0.0, 47.48]], "sites_fractional": [["Ga", 0.0053, 0.5024, 0.5884], ["Ga", 0.1764, 0.8421, 0.596], ["Ga", 0.0032, 0.0059, 0.5902], ["Ga", 0.1662, 0.3354, 0.5882], ["Ga", 0.3309, 0.6647, 0.5944], ["Ga", 0.336, 0.1741, 0.5906], ["Ga", 0.5033, 0.5036, 0.585], ["Ga", 0.6714, 0.8407, 0.5911], ["Ga", 0.501, 0.0128, 0.5928], ["Ga", 0.6671, 0.3374, 0.5908], ["Ga", 0.8406, 0.6728, 0.5863], ["Ga", 0.8343, 0.1674, 0.5902], ["N", 0.1714, 0.6734, 0.5788], ["N", 0.3375, 0.008, 0.5776], ["N", 0.1687, 0.171, 0.5763], ["N", 0.334, 0.5046, 0.5767], ["N", 0.4991, 0.8384, 0.5815], ["N", 0.5034, 0.3361, 0.5757], ["N", 0.6711, 0.6741, 0.576], ["N", 0.8358, 0.0009, 0.5766], ["N", 0.6676, 0.1704, 0.5773], ["N", 0.837, 0.5014, 0.5765], ["N", 0.0089, 0.8408, 0.5781], ["N", 0.0008, 0.3346, 0.5762], ["Ga", 0.1682, 0.6692, 0.5371], ["Ga", 0.3337, 0.0005, 0.5369], ["Ga", 0.1673, 0.1668, 0.5356], ["Ga", 0.3324, 0.5012, 0.5355], ["Ga", 0.4992, 0.8341, 0.5376], ["Ga", 0.5002, 0.332, 0.5352], ["Ga", 0.6677, 0.6686, 0.535], ["Ga", 0.834, 1.0, 0.5359], ["Ga", 0.6661, 0.1665, 0.5364], ["Ga", 0.8332, 0.4988, 0.5355], ["Ga", 0.0036, 0.8358, 0.5365], ["Ga", 0.9996, 0.333, 0.5354], ["N", 0.0, 0.5, 0.5227], ["N", 0.1667, 0.8333, 0.5227], ["N", 0.0, 0.0, 0.5227], ["N", 0.1667, 0.3333, 0.5227], ["N", 0.3333, 0.6667, 0.5227], ["N", 0.3333, 0.1667, 0.5227], ["N", 0.5, 0.5, 0.5227], ["N", 0.6667, 0.8333, 0.5227], ["N", 0.5, 0.0, 0.5227], ["N", 0.6667, 0.3333, 0.5227], ["N", 0.8333, 0.6667, 0.5227], ["N", 0.8333, 0.1667, 0.5227], ["Ga", 0.0, 0.5, 0.4815], ["Ga", 0.1667, 0.8333, 0.4815], ["Ga", 0.0, 0.0, 0.4815], ["Ga", 0.1667, 0.3333, 0.4815], ["Ga", 0.3333, 0.6667, 0.4815], ["Ga", 0.3333, 0.1667, 0.4815], ["Ga", 0.5, 0.5, 0.4815], ["Ga", 0.6667, 0.8333, 0.4815], ["Ga", 0.5, 0.0, 0.4815], ["Ga", 0.6667, 0.3333, 0.4815], ["Ga", 0.8333, 0.6667, 0.4815], ["Ga", 0.8333, 0.1667, 0.4815], ["N", 0.1667, 0.6667, 0.468], ["N", 0.3333, 1.0, 0.468], ["N", 0.1667, 0.1667, 0.468], ["N", 0.3333, 0.5, 0.468], ["N", 0.5, 0.8333, 0.468], ["N", 0.5, 0.3333, 0.468], ["N", 0.6667, 0.6667, 0.468], ["N", 0.8333, 1.0, 0.468], ["N", 0.6667, 0.1667, 0.468], ["N", 0.8333, 0.5, 0.468], ["N", 0.0, 0.8333, 0.468], ["N", 1.0, 0.3333, 0.468], ["Ga", 0.1667, 0.6667, 0.4268], ["Ga", 0.3333, 1.0, 0.4268], ["Ga", 0.1667, 0.1667, 0.4268], ["Ga", 0.3333, 0.5, 0.4268], ["Ga", 0.5, 0.8333, 0.4268], ["Ga", 0.5, 0.3333, 0.4268], ["Ga", 0.6667, 0.6667, 0.4268], ["Ga", 0.8333, 1.0, 0.4268], ["Ga", 0.6667, 0.1667, 0.4268], ["Ga", 0.8333, 0.5, 0.4268], ["Ga", 0.0, 0.8333, 0.4268], ["Ga", 1.0, 0.3333, 0.4268], ["N", 0.0, 0.5, 0.4133], ["N", 0.1667, 0.8333, 0.4133], ["N", 0.0, 0.0, 0.4133], ["N", 0.1667, 0.3333, 0.4133], ["N", 0.3333, 0.6667, 0.4133], ["N", 0.3333, 0.1667, 0.4133], ["N", 0.5, 0.5, 0.4133], ["N", 0.6667, 0.8333, 0.4133], ["N", 0.5, 0.0, 0.4133], ["N", 0.6667, 0.3333, 0.4133], ["N", 0.8333, 0.6667, 0.4133], ["N", 0.8333, 0.1667, 0.4133], ["Ga", 0.0, 0.5, 0.3721], ["Ga", 0.1667, 0.8333, 0.3721], ["Ga", 0.0, 0.0, 0.3721], ["Ga", 0.1667, 0.3333, 0.3721], ["Ga", 0.3333, 0.6667, 0.3721], ["Ga", 0.3333, 0.1667, 0.3721], ["Ga", 0.5, 0.5, 0.3721], ["Ga", 0.6667, 0.8333, 0.3721], ["Ga", 0.5, 0.0, 0.3721], ["Ga", 0.6667, 0.3333, 0.3721], ["Ga", 0.8333, 0.6667, 0.3721], ["Ga", 0.8333, 0.1667, 0.3721], ["N", 0.1667, 0.6667, 0.3586], ["N", 0.3333, 1.0, 0.3586], ["N", 0.1667, 0.1667, 0.3586], ["N", 0.3333, 0.5, 0.3586], ["N", 0.5, 0.8333, 0.3586], ["N", 0.5, 0.3333, 0.3586], ["N", 0.6667, 0.6667, 0.3586], ["N", 0.8333, 1.0, 0.3586], ["N", 0.6667, 0.1667, 0.3586], ["N", 0.8333, 0.5, 0.3586], ["N", 0.0, 0.8333, 0.3586], ["N", 1.0, 0.3333, 0.3586], ["H", 0.3333, 1.0, 0.3372], ["H", 0.1667, 0.1667, 0.3372], ["H", 0.3333, 0.5, 0.3372], ["H", 0.5, 0.8333, 0.3372], ["H", 0.6667, 0.6667, 0.3372], ["H", 0.6667, 0.1667, 0.3372], ["H", 0.8333, 0.5, 0.3372], ["H", 0.0, 0.8333, 0.3372], ["H", 1.0, 0.3333, 0.3372], ["Ga", 0.9906, 0.4896, 0.0005], ["Ga", 0.1632, 0.8426, 0.9979], ["Ga", 0.0005, 0.0104, 0.0031], ["Ga", 0.1873, 0.335, 0.0001], ["Ga", 0.324, 0.6575, 0.996], ["Ga", 0.3417, 0.1641, 0.9986], ["Ga", 0.5103, 0.5042, 0.0028], ["Ga", 0.6637, 0.8351, 0.001], ["Ga", 0.4969, 0.9961, 0.0003], ["Ga", 0.6831, 0.3364, 0.0018], ["Ga", 0.8463, 0.6882, 0.9967], ["Ga", 0.8371, 0.1821, 0.0022], ["N", 0.16, 0.6665, 0.0103], ["N", 0.3358, 0.9992, 0.0133], ["N", 0.1788, 0.1686, 0.0143], ["N", 0.3417, 0.5047, 0.0135], ["N", 0.4908, 0.8268, 0.0121], ["N", 0.5091, 0.3335, 0.013], ["N", 0.6735, 0.6742, 0.0137], ["N", 0.8273, 0.0069, 0.0136], ["N", 0.6614, 0.1612, 0.0147], ["N", 0.8375, 0.5135, 0.0129], ["N", 0.0027, 0.8438, 0.0151], ["N", 0.0169, 0.3363, 0.0131], ["Ga", 0.1665, 0.6678, 0.0532], ["Ga", 0.333, 0.9999, 0.0544], ["Ga", 0.169, 0.1671, 0.0551], ["Ga", 0.3342, 0.5014, 0.0547], ["Ga", 0.4979, 0.8318, 0.0541], ["Ga", 0.5005, 0.3325, 0.0546], ["Ga", 0.6689, 0.668, 0.0547], ["Ga", 0.832, 0.0002, 0.0551], ["Ga", 0.665, 0.1653, 0.0557], ["Ga", 0.8341, 0.5033, 0.0546], ["Ga", 0.0001, 0.8334, 0.055], ["Ga", 0.0033, 0.3342, 0.055], ["N", 0.0, 0.5, 0.0682], ["N", 0.1667, 0.8333, 0.0682], ["N", 0.0, 0.0, 0.0682], ["N", 0.1667, 0.3333, 0.0682], ["N", 0.3333, 0.6667, 0.0682], ["N", 0.3333, 0.1667, 0.0682], ["N", 0.5, 0.5, 0.0682], ["N", 0.6667, 0.8333, 0.0682], ["N", 0.5, 0.0, 0.0682], ["N", 0.6667, 0.3333, 0.0682], ["N", 0.8333, 0.6667, 0.0682], ["N", 0.8333, 0.1667, 0.0682], ["Ga", 0.0, 0.5, 0.1094], ["Ga", 0.1667, 0.8333, 0.1094], ["Ga", 0.0, 0.0, 0.1094], ["Ga", 0.1667, 0.3333, 0.1094], ["Ga", 0.3333, 0.6667, 0.1094], ["Ga", 0.3333, 0.1667, 0.1094], ["Ga", 0.5, 0.5, 0.1094], ["Ga", 0.6667, 0.8333, 0.1094], ["Ga", 0.5, 0.0, 0.1094], ["Ga", 0.6667, 0.3333, 0.1094], ["Ga", 0.8333, 0.6667, 0.1094], ["Ga", 0.8333, 0.1667, 0.1094], ["N", 0.1667, 0.6667, 0.1229], ["N", 0.3333, 1.0, 0.1229], ["N", 0.1667, 0.1667, 0.1229], ["N", 0.3333, 0.5, 0.1229], ["N", 0.5, 0.8333, 0.1229], ["N", 0.5, 0.3333, 0.1229], ["N", 0.6667, 0.6667, 0.1229], ["N", 0.8333, 1.0, 0.1229], ["N", 0.6667, 0.1667, 0.1229], ["N", 0.8333, 0.5, 0.1229], ["N", 0.0, 0.8333, 0.1229], ["N", 1.0, 0.3333, 0.1229], ["Ga", 0.1667, 0.6667, 0.1641], ["Ga", 0.3333, 1.0, 0.1641], ["Ga", 0.1667, 0.1667, 0.1641], ["Ga", 0.3333, 0.5, 0.1641], ["Ga", 0.5, 0.8333, 0.1641], ["Ga", 0.5, 0.3333, 0.1641], ["Ga", 0.6667, 0.6667, 0.1641], ["Ga", 0.8333, 1.0, 0.1641], ["Ga", 0.6667, 0.1667, 0.1641], ["Ga", 0.8333, 0.5, 0.1641], ["Ga", 0.0, 0.8333, 0.1641], ["Ga", 1.0, 0.3333, 0.1641], ["N", 0.0, 0.5, 0.1776], ["N", 0.1667, 0.8333, 0.1776], ["N", 0.0, 0.0, 0.1776], ["N", 0.1667, 0.3333, 0.1776], ["N", 0.3333, 0.6667, 0.1776], ["N", 0.3333, 0.1667, 0.1776], ["N", 0.5, 0.5, 0.1776], ["N", 0.6667, 0.8333, 0.1776], ["N", 0.5, 0.0, 0.1776], ["N", 0.6667, 0.3333, 0.1776], ["N", 0.8333, 0.6667, 0.1776], ["N", 0.8333, 0.1667, 0.1776], ["Ga", 0.0, 0.5, 0.2188], ["Ga", 0.1667, 0.8333, 0.2188], ["Ga", 0.0, 0.0, 0.2188], ["Ga", 0.1667, 0.3333, 0.2188], ["Ga", 0.3333, 0.6667, 0.2188], ["Ga", 0.3333, 0.1667, 0.2188], ["Ga", 0.5, 0.5, 0.2188], ["Ga", 0.6667, 0.8333, 0.2188], ["Ga", 0.5, 0.0, 0.2188], ["Ga", 0.6667, 0.3333, 0.2188], ["Ga", 0.8333, 0.6667, 0.2188], ["Ga", 0.8333, 0.1667, 0.2188], ["N", 0.1667, 0.6667, 0.2323], ["N", 0.3333, 1.0, 0.2323], ["N", 0.1667, 0.1667, 0.2323], ["N", 0.3333, 0.5, 0.2323], ["N", 0.5, 0.8333, 0.2323], ["N", 0.5, 0.3333, 0.2323], ["N", 0.6667, 0.6667, 0.2323], ["N", 0.8333, 1.0, 0.2323], ["N", 0.6667, 0.1667, 0.2323], ["N", 0.8333, 0.5, 0.2323], ["N", 0.0, 0.8333, 0.2323], ["N", 1.0, 0.3333, 0.2323], ["H", 0.3333, 1.0, 0.2538], ["H", 0.1667, 0.1667, 0.2538], ["H", 0.3333, 0.5, 0.2538], ["H", 0.5, 0.8333, 0.2538], ["H", 0.6667, 0.6667, 0.2538], ["H", 0.6667, 0.1667, 0.2538], ["H", 0.8333, 0.5, 0.2538], ["H", 0.0, 0.8333, 0.2538], ["H", 1.0, 0.3333, 0.2538], ["Mg", 0.3814, 0.8979, 0.6573], ["O", 0.3522, 0.572, 0.9006], ["O", 0.5231, 0.8526, 0.9071], ["N", 0.6278, 0.255, 0.7451], ["N", 0.8935, 0.6632, 0.8758], ["Al", 0.3497, 0.7327, 0.8931], ["Mg", 0.392, 0.817, 0.7687], ["O", 0.0017, 0.8021, 0.7737], ["N", 0.095, 0.4068, 0.8052], ["N", 0.4321, 0.2471, 0.6865], ["O", 0.7132, 0.5743, 0.7659], ["Al", 0.7035, 0.1918, 0.6435], ["N", 0.0965, 0.0596, 0.9184], ["Al", 0.3873, 0.3764, 0.7018], ["O", 0.4023, 0.3508, 0.9094], ["O", 0.7363, 0.49, 0.7142], ["Al", 0.5894, 0.9198, 0.9416], ["N", 0.7145, 0.2266, 0.6816], ["O", 0.1851, 0.5453, 0.681], ["Al", 0.7881, 0.8925, 0.8224], ["O", 0.5364, 0.5072, 0.9634], ["N", 0.4101, 0.9778, 0.7014], ["N", 0.8614, 0.0061, 0.679], ["Al", 0.482, 0.522, 0.8941], ["Al", 0.0958, 0.194, 0.9414], ["N", 0.8672, 0.1937, 0.7647], ["Al", 0.9908, 0.9761, 0.7], ["O", 0.3855, 0.4735, 0.6709], ["O", 0.2459, 0.3139, 0.9624], ["O", 0.7798, 0.8831, 0.761], ["O", 0.0081, 0.2838, 0.6734], ["O", 0.1684, 0.6397, 0.9069], ["Al", 0.0621, 0.0497, 0.8282], ["Al", 0.714, 0.9594, 0.8925], ["O", 0.293, 0.6177, 0.6329], ["Al", 0.8068, 0.6458, 0.6948], ["Al", 0.5485, 0.7133, 0.84], ["Al", 0.4695, 0.1116, 0.9365], ["Mg", 0.9513, 0.4516, 0.8284], ["O", 0.3307, 0.9669, 0.7708], ["Al", 0.5119, 0.1107, 0.7752], ["Al", 0.8456, 0.5062, 0.6388], ["Al", 0.6894, 0.8498, 0.667], ["O", 0.0885, 0.6005, 0.8526], ["O", 0.1623, 0.9135, 0.9634], ["N", 0.2092, 0.8842, 0.6341], ["O", 0.2439, 0.3833, 0.7175], ["O", 0.8164, 0.6388, 0.6252], ["Al", 0.9321, 0.8825, 0.7501], ["Al", 0.2871, 0.4616, 0.8117], ["N", 0.6713, 0.906, 0.851], ["Al", 0.3456, 0.5329, 0.744], ["O", 0.9306, 0.8667, 0.8316], ["Al", 0.177, 0.0245, 0.6429], ["Al", 0.2431, 0.7167, 0.8325], ["Al", 0.1115, 0.4279, 0.7111], ["N", 0.335, 0.2044, 0.6308], ["O", 0.5181, 0.0709, 0.6348], ["N", 0.8251, 0.148, 0.6287], ["Al", 0.9714, 0.2948, 0.8934], ["Mg", 0.6006, 0.6835, 0.7693], ["O", 0.5074, 0.5051, 0.6245], ["N", 0.4589, 0.725, 0.7377], ["O", 0.6541, 0.3671, 0.8582], ["O", 0.6345, 0.6229, 0.9158], ["Al", 0.0056, 0.5824, 0.8863], ["O", 0.6146, 0.1251, 0.8665], ["Al", 0.3644, 0.6259, 0.6677], ["Al", 0.3127, 0.0672, 0.6975], ["O", 0.6224, 0.8039, 0.9614], ["Al", 0.6733, 0.6767, 0.9507], ["Al", 0.1786, 0.9089, 0.7914], ["Al", 0.4217, 0.0183, 0.8712], ["Al", 0.7289, 0.0167, 0.7565], ["Al", 0.8696, 0.6142, 0.7828], ["O", 0.9931, 0.0564, 0.9661], ["O", 0.3755, 0.0371, 0.9058], ["O", 0.6859, 0.8069, 0.6294], ["Al", 0.9844, 0.0376, 0.8885], ["O", 0.9304, 0.4966, 0.7698], ["O", 0.3836, 0.5262, 0.7797], ["N", 0.8544, 0.5798, 0.8202], ["N", 0.5051, 0.804, 0.6737], ["O", 0.9897, 0.4847, 0.6288], ["N", 0.8841, 0.1273, 0.8773], ["Al", 0.6203, 0.427, 0.7436], ["O", 0.5764, 0.989, 0.7759], ["O", 0.0312, 0.0411, 0.6298], ["O", 0.9233, 0.075, 0.8148], ["O", 0.6308, 0.2467, 0.9222], ["N", 0.8834, 0.3937, 0.8931], ["O", 0.4869, 0.4581, 0.7318], ["N", 0.856, 0.7484, 0.9589], ["Al", 0.1112, 0.5301, 0.7772], ["Al", 0.3589, 0.2029, 0.8223], ["Al", 0.9347, 0.2325, 0.7998], ["O", 0.3512, 0.8345, 0.8631], ["O", 0.4152, 0.2025, 0.9598], ["O", 0.3665, 0.1236, 0.855], ["Al", 0.4945, 0.2301, 0.6498], ["Mg", 0.2727, 0.1444, 0.8906], ["O", 0.1553, 0.8266, 0.8255], ["Al", 0.9828, 0.738, 0.8402], ["O", 0.171, 0.5251, 0.7435], ["Al", 0.504, 0.8609, 0.7112], ["N", 0.513, 0.2164, 0.8045], ["O", 0.7412, 0.0573, 0.9267], ["Al", 0.8118, 0.4046, 0.6959], ["O", 0.173, 0.3462, 0.6289], ["O", 0.5053, 0.9998, 0.9593], ["O", 0.8327, 0.3265, 0.9753], ["O", 0.9033, 0.7979, 0.7138], ["O", 0.227, 0.695, 0.7932], ["O", 0.1933, 0.0692, 0.805], ["Mg", 0.8106, 0.2633, 0.9368], ["O", 0.113, 0.0934, 0.8625], ["O", 0.0505, 0.0385, 0.7334], ["N", 0.0668, 0.3325, 0.9258], ["Al", 0.0206, 0.9195, 0.948], ["Al", 0.3432, 0.3731, 0.6396], ["Al", 0.8227, 0.1442, 0.6958], ["N", 0.8035, 0.2453, 0.8244], ["Al", 0.7606, 0.1016, 0.8485], ["O", 0.8224, 0.8801, 0.8967], ["Al", 0.9536, 0.1304, 0.6489], ["O", 0.7004, 0.6852, 0.6732], ["O", 0.3228, 0.3386, 0.8267], ["N", 0.6749, 0.0278, 0.7195], ["O", 0.2803, 0.6071, 0.9591], ["N", 0.6768, 0.3427, 0.6318], ["Al", 0.6677, 0.642, 0.6371], ["Al", 0.7266, 0.5432, 0.8485], ["Al", 0.6422, 0.2499, 0.83], ["Al", 0.8285, 0.3228, 0.7529], ["Al", 0.6941, 0.2933, 0.8877], ["Al", 0.585, 0.134, 0.7123], ["O", 0.3626, 0.632, 0.8339], ["O", 0.6451, 0.7436, 0.8084], ["O", 0.8826, 0.5579, 0.6739], ["O", 0.9228, 0.3693, 0.7174], ["Al", 0.4083, 0.3507, 0.9467], ["N", 0.6066, 0.6071, 0.8625], ["Al", 0.2066, 0.5195, 0.928], ["Al", 0.1075, 0.4477, 0.6488], ["Al", 0.7631, 0.706, 0.8895], ["O", 0.1481, 0.0169, 0.6808]]}, "structure_after_r2scan": {"lattice_angstrom": [[9.567, 5.524, 0.0], [-9.567, 5.524, 0.0], [0.0, 0.0, 47.48]], "sites_fractional": [["Ga", 0.0028, 0.4987, 0.5889], ["Ga", 0.1732, 0.8384, 0.5965], ["Ga", 0.0004, 0.0035, 0.591], ["Ga", 0.1652, 0.3326, 0.5882], ["Ga", 0.3284, 0.6608, 0.5947], ["Ga", 0.3332, 0.1696, 0.591], ["Ga", 0.5015, 0.5004, 0.5855], ["Ga", 0.6698, 0.8374, 0.5921], ["Ga", 0.4979, 0.0081, 0.5934], ["Ga", 0.6636, 0.3321, 0.5915], ["Ga", 0.8384, 0.6685, 0.5871], ["Ga", 0.8315, 0.1633, 0.591], ["N", 0.169, 0.6697, 0.5789], ["N", 0.3351, 0.004, 0.5777], ["N", 0.1662, 0.1672, 0.5764], ["N", 0.3331, 0.5023, 0.5766], ["N", 0.4975, 0.8347, 0.5817], ["N", 0.501, 0.3326, 0.576], ["N", 0.6696, 0.671, 0.5764], ["N", 0.8336, 0.9975, 0.5769], ["N", 0.6651, 0.1664, 0.5775], ["N", 0.8342, 0.4973, 0.5768], ["N", 0.0054, 0.8378, 0.5784], ["N", 0.9989, 0.3313, 0.5765], ["Ga", 0.168, 0.6688, 0.5374], ["Ga", 0.3336, 0.0002, 0.5371], ["Ga", 0.1669, 0.1663, 0.5358], ["Ga", 0.3324, 0.5011, 0.5357], ["Ga", 0.4991, 0.8338, 0.538], ["Ga", 0.5, 0.3315, 0.5355], ["Ga", 0.6677, 0.6685, 0.5354], ["Ga", 0.8337, 0.9996, 0.5362], ["Ga", 0.6658, 0.1661, 0.5367], ["Ga", 0.8329, 0.4984, 0.5358], ["Ga", 0.0029, 0.8355, 0.5369], ["Ga", 0.9993, 0.3326, 0.5357], ["N", 0.0, 0.5, 0.5227], ["N", 0.1667, 0.8333, 0.5227], ["N", 0.0, 0.0, 0.5227], ["N", 0.1667, 0.3333, 0.5227], ["N", 0.3333, 0.6667, 0.5227], ["N", 0.3333, 0.1667, 0.5227], ["N", 0.5, 0.5, 0.5227], ["N", 0.6667, 0.8333, 0.5227], ["N", 0.5, 0.0, 0.5227], ["N", 0.6667, 0.3333, 0.5227], ["N", 0.8333, 0.6667, 0.5227], ["N", 0.8333, 0.1667, 0.5227], ["Ga", 0.0, 0.5, 0.4815], ["Ga", 0.1667, 0.8333, 0.4815], ["Ga", 0.0, 0.0, 0.4815], ["Ga", 0.1667, 0.3333, 0.4815], ["Ga", 0.3333, 0.6667, 0.4815], ["Ga", 0.3333, 0.1667, 0.4815], ["Ga", 0.5, 0.5, 0.4815], ["Ga", 0.6667, 0.8333, 0.4815], ["Ga", 0.5, 0.0, 0.4815], ["Ga", 0.6667, 0.3333, 0.4815], ["Ga", 0.8333, 0.6667, 0.4815], ["Ga", 0.8333, 0.1667, 0.4815], ["N", 0.1667, 0.6667, 0.468], ["N", 0.3333, 1.0, 0.468], ["N", 0.1667, 0.1667, 0.468], ["N", 0.3333, 0.5, 0.468], ["N", 0.5, 0.8333, 0.468], ["N", 0.5, 0.3333, 0.468], ["N", 0.6667, 0.6667, 0.468], ["N", 0.8333, 1.0, 0.468], ["N", 0.6667, 0.1667, 0.468], ["N", 0.8333, 0.5, 0.468], ["N", 0.0, 0.8333, 0.468], ["N", 1.0, 0.3333, 0.468], ["Ga", 0.1667, 0.6667, 0.4268], ["Ga", 0.3333, 1.0, 0.4268], ["Ga", 0.1667, 0.1667, 0.4268], ["Ga", 0.3333, 0.5, 0.4268], ["Ga", 0.5, 0.8333, 0.4268], ["Ga", 0.5, 0.3333, 0.4268], ["Ga", 0.6667, 0.6667, 0.4268], ["Ga", 0.8333, 1.0, 0.4268], ["Ga", 0.6667, 0.1667, 0.4268], ["Ga", 0.8333, 0.5, 0.4268], ["Ga", 0.0, 0.8333, 0.4268], ["Ga", 1.0, 0.3333, 0.4268], ["N", 0.0, 0.5, 0.4133], ["N", 0.1667, 0.8333, 0.4133], ["N", 0.0, 0.0, 0.4133], ["N", 0.1667, 0.3333, 0.4133], ["N", 0.3333, 0.6667, 0.4133], ["N", 0.3333, 0.1667, 0.4133], ["N", 0.5, 0.5, 0.4133], ["N", 0.6667, 0.8333, 0.4133], ["N", 0.5, 0.0, 0.4133], ["N", 0.6667, 0.3333, 0.4133], ["N", 0.8333, 0.6667, 0.4133], ["N", 0.8333, 0.1667, 0.4133], ["Ga", 0.0, 0.5, 0.3721], ["Ga", 0.1667, 0.8333, 0.3721], ["Ga", 0.0, 0.0, 0.3721], ["Ga", 0.1667, 0.3333, 0.3721], ["Ga", 0.3333, 0.6667, 0.3721], ["Ga", 0.3333, 0.1667, 0.3721], ["Ga", 0.5, 0.5, 0.3721], ["Ga", 0.6667, 0.8333, 0.3721], ["Ga", 0.5, 0.0, 0.3721], ["Ga", 0.6667, 0.3333, 0.3721], ["Ga", 0.8333, 0.6667, 0.3721], ["Ga", 0.8333, 0.1667, 0.3721], ["N", 0.1667, 0.6667, 0.3586], ["N", 0.3333, 1.0, 0.3586], ["N", 0.1667, 0.1667, 0.3586], ["N", 0.3333, 0.5, 0.3586], ["N", 0.5, 0.8333, 0.3586], ["N", 0.5, 0.3333, 0.3586], ["N", 0.6667, 0.6667, 0.3586], ["N", 0.8333, 1.0, 0.3586], ["N", 0.6667, 0.1667, 0.3586], ["N", 0.8333, 0.5, 0.3586], ["N", 0.0, 0.8333, 0.3586], ["N", 1.0, 0.3333, 0.3586], ["H", 0.3333, 1.0, 0.3372], ["H", 0.1667, 0.1667, 0.3372], ["H", 0.3333, 0.5, 0.3372], ["H", 0.5, 0.8333, 0.3372], ["H", 0.6667, 0.6667, 0.3372], ["H", 0.6667, 0.1667, 0.3372], ["H", 0.8333, 0.5, 0.3372], ["H", 0.0, 0.8333, 0.3372], ["H", 1.0, 0.3333, 0.3372], ["Ga", 0.9894, 0.4874, 0.0001], ["Ga", 0.1594, 0.8388, 0.9979], ["Ga", 0.9977, 0.0072, 0.0033], ["Ga", 0.1828, 0.3321, 0.9994], ["Ga", 0.3184, 0.6522, 0.9962], ["Ga", 0.3379, 0.1614, 0.999], ["Ga", 0.5062, 0.4998, 0.0028], ["Ga", 0.6596, 0.8304, 0.0007], ["Ga", 0.4925, 0.9921, 0.0004], ["Ga", 0.68, 0.3328, 0.0013], ["Ga", 0.8417, 0.6839, 0.9969], ["Ga", 0.8333, 0.1791, 0.0016], ["N", 0.1573, 0.6646, 0.0108], ["N", 0.3319, 0.9963, 0.0135], ["N", 0.1756, 0.1667, 0.0146], ["N", 0.3381, 0.5006, 0.0136], ["N", 0.4873, 0.8232, 0.0123], ["N", 0.5067, 0.3303, 0.0132], ["N", 0.6694, 0.6702, 0.014], ["N", 0.8233, 0.0035, 0.0134], ["N", 0.658, 0.1579, 0.0148], ["N", 0.8352, 0.5093, 0.013], ["N", 0.999, 0.8405, 0.0152], ["N", 0.013, 0.3333, 0.0131], ["Ga", 0.1658, 0.6674, 0.0531], ["Ga", 0.3326, 0.9995, 0.0544], ["Ga", 0.1687, 0.1671, 0.055], ["Ga", 0.3336, 0.5007, 0.0545], ["Ga", 0.4974, 0.8313, 0.0539], ["Ga", 0.5005, 0.3321, 0.0545], ["Ga", 0.6684, 0.6676, 0.0546], ["Ga", 0.8312, 1.0, 0.0548], ["Ga", 0.6647, 0.1649, 0.0555], ["Ga", 0.8338, 0.5029, 0.0544], ["Ga", 0.9998, 0.8332, 0.0549], ["Ga", 0.003, 0.3339, 0.0548], ["N", 0.0, 0.5, 0.0682], ["N", 0.1667, 0.8333, 0.0682], ["N", 0.0, 0.0, 0.0682], ["N", 0.1667, 0.3333, 0.0682], ["N", 0.3333, 0.6667, 0.0682], ["N", 0.3333, 0.1667, 0.0682], ["N", 0.5, 0.5, 0.0682], ["N", 0.6667, 0.8333, 0.0682], ["N", 0.5, 0.0, 0.0682], ["N", 0.6667, 0.3333, 0.0682], ["N", 0.8333, 0.6667, 0.0682], ["N", 0.8333, 0.1667, 0.0682], ["Ga", 0.0, 0.5, 0.1094], ["Ga", 0.1667, 0.8333, 0.1094], ["Ga", 0.0, 0.0, 0.1094], ["Ga", 0.1667, 0.3333, 0.1094], ["Ga", 0.3333, 0.6667, 0.1094], ["Ga", 0.3333, 0.1667, 0.1094], ["Ga", 0.5, 0.5, 0.1094], ["Ga", 0.6667, 0.8333, 0.1094], ["Ga", 0.5, 0.0, 0.1094], ["Ga", 0.6667, 0.3333, 0.1094], ["Ga", 0.8333, 0.6667, 0.1094], ["Ga", 0.8333, 0.1667, 0.1094], ["N", 0.1667, 0.6667, 0.1229], ["N", 0.3333, 1.0, 0.1229], ["N", 0.1667, 0.1667, 0.1229], ["N", 0.3333, 0.5, 0.1229], ["N", 0.5, 0.8333, 0.1229], ["N", 0.5, 0.3333, 0.1229], ["N", 0.6667, 0.6667, 0.1229], ["N", 0.8333, 1.0, 0.1229], ["N", 0.6667, 0.1667, 0.1229], ["N", 0.8333, 0.5, 0.1229], ["N", 0.0, 0.8333, 0.1229], ["N", 1.0, 0.3333, 0.1229], ["Ga", 0.1667, 0.6667, 0.1641], ["Ga", 0.3333, 1.0, 0.1641], ["Ga", 0.1667, 0.1667, 0.1641], ["Ga", 0.3333, 0.5, 0.1641], ["Ga", 0.5, 0.8333, 0.1641], ["Ga", 0.5, 0.3333, 0.1641], ["Ga", 0.6667, 0.6667, 0.1641], ["Ga", 0.8333, 1.0, 0.1641], ["Ga", 0.6667, 0.1667, 0.1641], ["Ga", 0.8333, 0.5, 0.1641], ["Ga", 0.0, 0.8333, 0.1641], ["Ga", 1.0, 0.3333, 0.1641], ["N", 0.0, 0.5, 0.1776], ["N", 0.1667, 0.8333, 0.1776], ["N", 0.0, 0.0, 0.1776], ["N", 0.1667, 0.3333, 0.1776], ["N", 0.3333, 0.6667, 0.1776], ["N", 0.3333, 0.1667, 0.1776], ["N", 0.5, 0.5, 0.1776], ["N", 0.6667, 0.8333, 0.1776], ["N", 0.5, 0.0, 0.1776], ["N", 0.6667, 0.3333, 0.1776], ["N", 0.8333, 0.6667, 0.1776], ["N", 0.8333, 0.1667, 0.1776], ["Ga", 0.0, 0.5, 0.2188], ["Ga", 0.1667, 0.8333, 0.2188], ["Ga", 0.0, 0.0, 0.2188], ["Ga", 0.1667, 0.3333, 0.2188], ["Ga", 0.3333, 0.6667, 0.2188], ["Ga", 0.3333, 0.1667, 0.2188], ["Ga", 0.5, 0.5, 0.2188], ["Ga", 0.6667, 0.8333, 0.2188], ["Ga", 0.5, 0.0, 0.2188], ["Ga", 0.6667, 0.3333, 0.2188], ["Ga", 0.8333, 0.6667, 0.2188], ["Ga", 0.8333, 0.1667, 0.2188], ["N", 0.1667, 0.6667, 0.2323], ["N", 0.3333, 1.0, 0.2323], ["N", 0.1667, 0.1667, 0.2323], ["N", 0.3333, 0.5, 0.2323], ["N", 0.5, 0.8333, 0.2323], ["N", 0.5, 0.3333, 0.2323], ["N", 0.6667, 0.6667, 0.2323], ["N", 0.8333, 1.0, 0.2323], ["N", 0.6667, 0.1667, 0.2323], ["N", 0.8333, 0.5, 0.2323], ["N", 0.0, 0.8333, 0.2323], ["N", 1.0, 0.3333, 0.2323], ["H", 0.3333, 1.0, 0.2538], ["H", 0.1667, 0.1667, 0.2538], ["H", 0.3333, 0.5, 0.2538], ["H", 0.5, 0.8333, 0.2538], ["H", 0.6667, 0.6667, 0.2538], ["H", 0.6667, 0.1667, 0.2538], ["H", 0.8333, 0.5, 0.2538], ["H", 0.0, 0.8333, 0.2538], ["H", 1.0, 0.3333, 0.2538], ["Mg", 0.3671, 0.8819, 0.658], ["O", 0.3386, 0.5578, 0.9019], ["O", 0.5052, 0.8364, 0.9077], ["N", 0.6063, 0.2304, 0.7458], ["N", 0.8747, 0.6426, 0.8759], ["Al", 0.3319, 0.7152, 0.8935], ["Mg", 0.3689, 0.7912, 0.7692], ["O", 0.9815, 0.7769, 0.7743], ["N", 0.074, 0.3818, 0.8053], ["N", 0.417, 0.2276, 0.687], ["O", 0.6927, 0.549, 0.7666], ["Al", 0.6923, 0.1757, 0.6441], ["N", 0.0826, 0.0447, 0.9184], ["Al", 0.375, 0.3598, 0.7018], ["O", 0.3881, 0.3355, 0.9097], ["O", 0.7225, 0.4686, 0.7151], ["Al", 0.5743, 0.9065, 0.9416], ["N", 0.6923, 0.2017, 0.6822], ["O", 0.1804, 0.5377, 0.6812], ["Al", 0.7664, 0.8686, 0.8226], ["O", 0.5281, 0.4973, 0.9638], ["N", 0.3885, 0.9552, 0.7019], ["N", 0.8503, 0.9993, 0.6813], ["Al", 0.4664, 0.5056, 0.8941], ["Al", 0.0867, 0.182, 0.9409], ["N", 0.8455, 0.1666, 0.7652], ["Al", 0.9773, 0.9606, 0.7014], ["O", 0.3796, 0.4628, 0.6713], ["O", 0.237, 0.3035, 0.9624], ["O", 0.7601, 0.8589, 0.7616], ["O", 0.0155, 0.2843, 0.6721], ["O", 0.1513, 0.6223, 0.9077], ["Al", 0.0402, 0.026, 0.8284], ["Al", 0.6966, 0.9423, 0.8926], ["O", 0.289, 0.6149, 0.6332], ["Al", 0.794, 0.626, 0.696], ["Al", 0.5277, 0.6911, 0.8402], ["Al", 0.4508, 0.0947, 0.9367], ["Mg", 0.9315, 0.4295, 0.8281], ["O", 0.3094, 0.9419, 0.7714], ["Al", 0.4901, 0.0849, 0.7763], ["Al", 0.8395, 0.4945, 0.6395], ["Al", 0.6806, 0.8392, 0.6683], ["O", 0.0689, 0.5727, 0.8534], ["O", 0.1525, 0.9015, 0.9632], ["N", 0.199, 0.8759, 0.6346], ["O", 0.228, 0.3599, 0.7168], ["O", 0.8118, 0.6284, 0.6259], ["Al", 0.9138, 0.8602, 0.751], ["Al", 0.2652, 0.436, 0.8116], ["N", 0.6526, 0.8839, 0.8516], ["Al", 0.3222, 0.509, 0.7439], ["O", 0.9092, 0.8432, 0.8318], ["Al", 0.1673, 0.0167, 0.6436], ["Al", 0.2211, 0.6896, 0.8327], ["Al", 0.0957, 0.4024, 0.7088], ["N", 0.3289, 0.1956, 0.6311], ["O", 0.5081, 0.057, 0.6346], ["N", 0.8162, 0.1365, 0.6292], ["Al", 0.9536, 0.2763, 0.8937], ["Mg", 0.5784, 0.6562, 0.7694], ["O", 0.5047, 0.4987, 0.6249], ["N", 0.436, 0.7012, 0.7382], ["O", 0.6343, 0.3456, 0.8586], ["O", 0.6193, 0.6073, 0.9158], ["Al", 0.9858, 0.5609, 0.8868], ["O", 0.5946, 0.1036, 0.8669], ["Al", 0.3584, 0.6155, 0.6684], ["Al", 0.2952, 0.0482, 0.6983], ["O", 0.609, 0.7912, 0.9617], ["Al", 0.6632, 0.6668, 0.95], ["Al", 0.1576, 0.8839, 0.7918], ["Al", 0.4023, 0.9963, 0.8715], ["Al", 0.7052, 0.9898, 0.758], ["Al", 0.8496, 0.5887, 0.783], ["O", 0.9879, 0.0473, 0.9665], ["O", 0.3564, 0.0156, 0.9064], ["O", 0.6832, 0.7998, 0.6303], ["Al", 0.9663, 0.0193, 0.8889], ["O", 0.9082, 0.4696, 0.7694], ["O", 0.3597, 0.4997, 0.7796], ["N", 0.835, 0.5562, 0.8205], ["N", 0.4975, 0.7925, 0.6744], ["O", 0.9856, 0.4779, 0.6289], ["N", 0.8654, 0.108, 0.878], ["Al", 0.6018, 0.4034, 0.7441], ["O", 0.5538, 0.9624, 0.7778], ["O", 0.0236, 0.0372, 0.6307], ["O", 0.9002, 0.0518, 0.8159], ["O", 0.6108, 0.2292, 0.9225], ["N", 0.8628, 0.3728, 0.895], ["O", 0.4727, 0.4392, 0.7319], ["N", 0.8458, 0.7396, 0.9592], ["Al", 0.0899, 0.5026, 0.7767], ["Al", 0.3378, 0.1785, 0.8225], ["Al", 0.9134, 0.2089, 0.8001], ["O", 0.3311, 0.8128, 0.8635], ["O", 0.4049, 0.1921, 0.9605], ["O", 0.3456, 0.1003, 0.8555], ["Al", 0.485, 0.2154, 0.6508], ["Mg", 0.2536, 0.1237, 0.8901], ["O", 0.1349, 0.8006, 0.8259], ["Al", 0.962, 0.7156, 0.8401], ["O", 0.1454, 0.4942, 0.7426], ["Al", 0.4835, 0.8382, 0.712], ["N", 0.492, 0.1911, 0.8053], ["O", 0.7254, 0.0432, 0.9272], ["Al", 0.7934, 0.3799, 0.6964], ["O", 0.1766, 0.3472, 0.6279], ["O", 0.4907, 0.9861, 0.96], ["O", 0.8266, 0.3211, 0.9749], ["O", 0.8883, 0.7795, 0.7146], ["O", 0.2038, 0.6671, 0.7932], ["O", 0.1717, 0.0434, 0.8055], ["Mg", 0.795, 0.2529, 0.9362], ["O", 0.0915, 0.0715, 0.8626], ["O", 0.0366, 0.017, 0.7351], ["N", 0.0537, 0.3165, 0.9257], ["Al", 0.0106, 0.9084, 0.9477], ["Al", 0.3401, 0.3656, 0.6397], ["Al", 0.7984, 0.1234, 0.6999], ["N", 0.7835, 0.2235, 0.8248], ["Al", 0.7449, 0.0796, 0.8483], ["O", 0.8048, 0.8621, 0.8977], ["Al", 0.943, 0.1227, 0.6509], ["O", 0.694, 0.6735, 0.6739], ["O", 0.3011, 0.3139, 0.827], ["N", 0.6496, 0.0033, 0.7214], ["O", 0.2541, 0.5833, 0.961], ["N", 0.6697, 0.3305, 0.6326], ["Al", 0.6645, 0.6346, 0.6378], ["Al", 0.7068, 0.5206, 0.8485], ["Al", 0.621, 0.2248, 0.8309], ["Al", 0.8052, 0.2943, 0.7537], ["Al", 0.6742, 0.2722, 0.8878], ["Al", 0.5613, 0.1095, 0.7132], ["O", 0.3414, 0.6079, 0.8341], ["O", 0.6232, 0.7205, 0.8086], ["O", 0.8693, 0.5369, 0.6751], ["O", 0.8996, 0.3282, 0.7165], ["Al", 0.3995, 0.3405, 0.9467], ["N", 0.5887, 0.5867, 0.8627], ["Al", 0.1903, 0.503, 0.9284], ["Al", 0.1076, 0.444, 0.6484], ["Al", 0.7458, 0.689, 0.8888], ["O", 0.1326, 0.0033, 0.6814]]}, "definitions": "The barrier for holes is the channel's valence edge less the insulator's, and that for electrons is the insulator's conduction edge less the channel's. By our own rule, the glass's valence edge passes over one filled level for every 20 anions, which in oxides usually puts it 0.2 to 0.7 eV under the highest, and with nitrogen can put it further. Its conduction edge passes over up to as many empty levels that are spread over fewer than ten atoms.", "run_times": ["r²SCAN and HSE06 on the channel's crystal (4 atoms): 11 s on 16 vCPUs (Intel Xeon).", "melt, quench and vibrations of the glass with PET-MAD, 6 runs (131 atoms): 2,316 to 3,597 s each on 4 vCPUs (AMD EPYC).", "r²SCAN relaxation of the glass in the DFT code, 6 runs (131 atoms): 83 to 249 s each on 16 vCPUs (AMD EPYC, Intel Xeon).", "levels of the glass in the DFT code, once with HSE06 and twice with dielectric-dependent PBE0, 6 runs (131 atoms): 194 to 344 s each on 16 vCPUs (AMD EPYC, Intel Xeon).", "melt and quench of the insulator on the channel with PET-MAD, 10 runs (314 atoms): 769 to 3,253 s each on 16 vCPUs (AMD EPYC, Intel Xeon).", "r²SCAN relaxation of the stack in the DFT code, 10 runs (404 atoms): 302 to 786 s each on 16 vCPUs (AMD EPYC, Intel Xeon)."]}